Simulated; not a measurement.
{"formula": "Zr2SbP", "space_group": "P6_3/mmc", "property": "surface energy and work function", "of": {"face": "(1 0 -1 0)", "termination": "Sb (out of Zr2Sb), with 2 Zr (out of Zr2Sb) at 1.11 Å and 2 P at 2.22 Å beneath it as cut"}, "method": {"name": "r²SCAN on a slab", "program": "dft", "known_error": "In our r²SCAN tests, work functions were 0.2 eV too low on average and up to 0.7 (37 faces of 16 crystals), and five elements' mean surface energies within 21% of measurement; compounds' are untested."}, "notes": ["The surface stress is rough: in our test on one face of a metal, it went from 0.8 to 1.9 N/m with the mesh and the thickness.", "The cut isn't flat, but goes round some atoms.", "The cut breaks 7.8 Zr–P (2.61 Å), 7.8 Zr–Sb (2.96 Å) and 7.8 Zr–Zr (3.53 Å) bonds per nm², for the two new faces together.", "The slab is bare and stoichiometric. A learned potential (PET-OMat) chose its cut and starting positions, from which r²SCAN relaxed it. A reconstruction may have been missed, and no other thickness was tried.", "The values leave out spin–orbit coupling."], "structure": {"cell": {"a": 3.843, "c": 13.328}, "sites": [["Zr", "4f", "1/3", "2/3", 0.6029], ["Sb", "2c", "1/3", "2/3", 0.25], ["P", "2a", 0, 0, 0]], "relaxed_in": "r²SCAN", "starting_structure": "a calculated one from the Materials Project", "slab": {"atoms": 32, "thickness_A": 13.3, "surface_cell": {"a": 3.84, "b": 13.33, "gamma": 90.0}}}, "values": {"surface_energy_J_per_m2": 1.24, "work_function_eV": 4.2, "tensile_surface_stress_averaged_over_directions_N_per_m": 0.4, "outer_atoms_move_out_from_slab_middle_A": {"Sb": 0.1}}, "ground_state": {"method": "r²SCAN", "program": "dft", "energy_above_hull_meV_per_atom": 0, "magnetic_order": "none"}, "run_times": {"this_property": ["The learned potential PET-OMat, first guess at the structure, which DFT may not use (8 atoms): 12 s on 4 vCPUs (AMD EPYC).", "The learned potential PET-OMat, screening and relaxations of candidate slabs, 3 runs (at most 112 atoms): from 19 s (1 face) to 4.2 min (13 faces) on 16 vCPUs, summing to 5.2 min.", "r²SCAN relaxation in a fixed cell, 3 runs (cell with vacuum): from 31 s (16 atoms, 60 k-points, 5 steps) to 71 s (32 atoms, 30 k-points, 6 steps) on 16 vCPUs (AMD EPYC), summing to 2.3 min.", "r²SCAN relaxation in a fixed cell (8 atoms, 100 k-points, cell with vacuum, 4 steps): 22 s on 4 vCPUs (AMD EPYC).", "r²SCAN single point, 4 runs: from 19 s (16 atoms, 675 k-points) to 90 s (32 atoms, 60 k-points, cell with vacuum) on 16 vCPUs (AMD EPYC), summing to 2.9 min.", "r²SCAN single point, 4 runs (8 atoms): from 16 s (1,125 k-points) to 94 s (1,260 k-points) on 4 vCPUs (AMD EPYC), summing to 3.4 min.", "Together these used 3.0 vCPU-hours.", "These runs were for 4 cuts of its faces together."]}}